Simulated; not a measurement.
{"formula": "Mg3V2O8", "space_group": "Cmce", "property": "dielectric response", "method": {"name": "r²SCAN perturbation theory, at 0 K", "program": "dft", "known_error": "In our tests against measurements, in r²SCAN, electronic permittivities under 5, in transition metals' compounds, were typically 10% off (4 crystals), and static ones under 20 were 4% off (85, mostly measured at room temperature)."}, "notes": ["The indices and the reflectance, at normal incidence, hold well below the gap and above the vibrations, and the polarisability is by Clausius and Mossotti's relation. A single permittivity is a mean over directions, and the single index and the reflectance follow from the mean electronic permittivity. The principal indices are listed lowest first, and the birefringence is their spread.", "Tensors have x along a and y in the plane of a and b, and a Born tensor is that of the atom at its site's listed position, with a row for each direction of the field. An element's sites are numbered in the structure's order.", "The listed frequencies are harmonic, at Γ and transverse, with each degenerate set given once. Stability away from Γ wasn't calculated.", "The remaining notes are on the crystal's structure and ground state.", "In our tests on thirteen oxides of pentavalent V, the gap in r²SCAN was from 13% narrower than the measured one to 30% wider, and more often wider."], "caution": "The crystal's structure or ground state is in some doubt; see the notes after the results.", "values": {"static_permittivity": 8.96, "electronic_permittivity": 3.56, "ionic_permittivity": 5.4, "refractive_index": 1.89, "principal_refractive_indices": [1.871, 1.889, 1.898], "birefringence": 0.027, "reflectance_below_the_gap": 0.094, "electronic_polarisability_Å3_per_formula_unit": 15.7, "static_permittivity_tensor": [[8.77, 0, 0], [0, 9.46, 0], [0, 0, 8.64]], "electronic_permittivity_tensor": [[3.5, 0, 0], [0, 3.6, 0], [0, 0, 3.57]], "born_charges_e": [{"site": "Mg1", "mean": 2.53, "tensor": [[3.21, 0, 0], [0, 1.92, -0.49], [0, -0.68, 2.47]]}, {"site": "Mg2", "mean": 2.48, "tensor": [[2.04, 0, -0.67], [0, 2.9, 0], [-0.01, 0, 2.5]]}, {"site": "V", "mean": 3.45, "tensor": [[3.35, 0, 0], [0, 3.49, 0.06], [0, 0.06, 3.51]]}, {"site": "O1", "mean": -2.0, "tensor": [[-1.31, 0, 0], [0, -2.51, 0.98], [0, 1.17, -2.17]]}, {"site": "O2", "mean": -1.8, "tensor": [[-1.12, 0, 0], [0, -2.83, -0.89], [0, -1.1, -1.46]]}, {"site": "O3", "mean": -1.7, "tensor": [[-2.28, 0.09, 1.04], [0.15, -1.01, -0.01], [0.94, -0.15, -1.8]]}], "infrared_active_frequencies_cm-1": [177, 181, 197, 213, 217, 250, 266, 292, 300, 314, 321, 332, 338, 344, 352, 369, 372, 393, 402, 430, 435, 464, 484, 489, 697, 707, 839, 845, 867, 874, 926], "permittivity_that_each_adds": [0.03, 0.05, 0.0, 0.0, 0.02, 0.35, 0.25, 0.38, 0.14, 0.58, 0.01, 0.21, 0.23, 0.06, 0.21, 0.53, 0.69, 0.12, 0.22, 0.01, 0.01, 0.15, 0.0, 0.01, 0.3, 0.32, 0.3, 0.07, 0.08, 0.07, 0.02], "other_optical_frequencies_cm-1": [144, 153, 164, 167, 183, 206, 209, 215, 217, 228, 236, 256, 280, 281, 281, 292, 302, 317, 335, 337, 352, 361, 367, 374, 384, 406, 424, 430, 431, 459, 459, 472, 477, 487, 501, 698, 746, 819, 834, 836, 853, 872, 883, 889], "highest_polar_longitudinal_frequency_cm-1": 959}, "measured": ["Measured: static permittivity 9.1 (orthorhombic, ceramic, at microwave frequency).", "Measured: static permittivity 9.4 (ceramic, microwave frequency).", "Measured: static permittivity 9.59 (polycrystal, microwave measurement at 13.69 GHz)."], "structure": {"cell": {"a": 6.031, "b": 11.438, "c": 8.29}, "sites": [["Mg", "4a", 0, 0, 0], ["Mg", "8e", 0.25, 0.1357, 0.25], ["V", "8f", 0, 0.1203, 0.6198], ["O", "8f", 0, 0.0025, 0.2459], ["O", "8f", 0, 0.2481, 0.7264], ["O", "16g", 0.2286, 0.1176, 0.5011]], "relaxed_in": "r²SCAN", "starting_structure": "a calculated one from the Materials Project"}, "ground_state": {"method": "r²SCAN", "program": "dft", "energy_above_hull_meV_per_atom": 0, "magnetic_order": "none"}, "notes_on_the_results": {"notes": ["Of the 5.40 that the ions add to the mean permittivity, 0.69 comes from the vibration at 372 cm⁻¹ (kinetic energy 63% Mg and 34% O), 0.58 from that at 314 cm⁻¹ (74% Mg and 25% O) and 0.53 from that at 369 cm⁻¹ (64% Mg and 30% O). The lowest vibration that adds 0.1 or more is at 250 cm⁻¹ (48% Mg, 36% O and 16% V), and adds 0.35. The polar vibrations' mean frequency, weighted by what each adds and taken over inverse squares, is 358 cm⁻¹. That leaves out those under 217 cm⁻¹, which together add only 0.08.", "The lowest optical vibration's kinetic energy is 38% O, 36% V and 26% Mg, and the highest one's 75% O and 25% V.", "The structure's symmetry forbids piezoelectricity.", "The remaining notes are on the crystal's structure and ground state.", "Learned potentials relaxed some other structures of this formula and put them higher, and DFT didn't calculate them, so one may still be lower."]}, "run_times": {"this_property": ["r²SCAN DFPT Γ-point phonons, permittivity and Born charges with their ground state (26 atoms, 45 k-points): 20 min on 16 vCPUs (AMD EPYC)."]}}